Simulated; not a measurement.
{"formula": "CaZnOS", "space_group": "P6_3mc", "property": "surface energy and band edges", "of": {"face": "(1 1 -2 0)", "termination": "CaZnOS, with CaZnOS at 1.88 Å beneath it as cut"}, "method": {"name": "r²SCAN on a slab, with HSE06 for the band edges that are marked so", "program": "dft", "known_error": "In our tests on ten faces, ionisation energies were on average 0.4 eV off in HSE06 and 0.8 in r²SCAN, and up to 1.1 and 1.7 too low (MgO), and seven faces' affinities 0.3 and 0.4 eV off on average, and up to 0.9 and 1.2; the surface energy is untested."}, "notes": ["The cut breaks 5.4 Ca–O (2.28 Å), 5.4 Ca–S (3.05 Å) and 5.4 Zn–S (2.35 Å) bonds per nm², for the two new faces together.", "The slab is bare and stoichiometric. A learned potential (PET-OMat) chose its cut and starting positions, from which r²SCAN relaxed it, with its middle held. A reconstruction may have been missed.", "The remaining notes are on the crystal's structure and ground state.", "The gap in r²SCAN is typically 20 to 30% too narrow, by our tests."], "values": {"surface_energy_J_per_m2": 0.83, "ionisation_energy_eV": 5.26, "electron_affinity_eV": 1.87, "ionisation_energy_hse06_eV": 5.7, "electron_affinity_hse06_eV": 1.66, "gap_at_face_eV": 3.39, "tensile_surface_stress_averaged_over_directions_N_per_m": -0.1, "outer_atoms_move_out_from_slab_middle_A": {"Ca": -0.14, "Zn": -0.41, "O": -0.26, "S": 0.15}}, "structure": {"cell": {"a": 3.75, "c": 11.333}, "sites": [["Ca", "2b", "1/3", "2/3", 0], ["Zn", "2a", 0, 0, 0.229], ["O", "2a", 0, 0, 0.0616], ["S", "2b", "1/3", "2/3", 0.3107]], "relaxed_in": "r²SCAN", "starting_structure": "a calculated one from the Materials Project", "slab": {"atoms": 72, "thickness_A": 16.9, "surface_cell": {"a": 6.5, "b": 11.33, "gamma": 90.0}}}, "ground_state": {"method": "r²SCAN", "program": "dft", "energy_above_hull_meV_per_atom": 5, "magnetic_order": "none"}, "run_times": {"this_property": ["The learned potential PET-OMat, first guess at the structure, which DFT may not use (8 atoms): 16 s on 4 vCPUs (Intel Xeon).", "The learned potential PET-OMat, screening and relaxations of candidate slabs, 4 runs (at most 128 atoms): from 32 s (1 face) to 6.2 min (13 faces) on 16 vCPUs, summing to 9.5 min.", "r²SCAN relaxation in a fixed cell, 4 runs (cell with vacuum): from 30 s (32 atoms, 10 k-points, 6 steps) to 47 s (72 atoms, 6 k-points, 4 steps) on 16 vCPUs (AMD EPYC), summing to 2.7 min.", "r²SCAN single point, 9 runs: from 10 s (8 atoms, 96 k-points) to 2.5 min (8 atoms, 1,575 k-points) on 4 vCPUs (AMD EPYC), summing to 8.7 min.", "r²SCAN single point, 7 runs (cell with vacuum): from 29 s (48 atoms, 8 k-points) to 9.6 min (88 atoms, 45 k-points) on 16 vCPUs (AMD EPYC), summing to 16 min.", "r²SCAN single point with band energies, 2 runs (cell with vacuum): 81 s (48 atoms, 12 k-points, bands at 21 k-points) and 99 s (72 atoms, 8 k-points, bands at 14 k-points) on 16 vCPUs (AMD EPYC).", "r²SCAN single point with band energies, 2 runs (8 atoms, bands at 1 k-point): 6 s (50 k-points) and 6 s (72 k-points) on 4 vCPUs (AMD EPYC).", "HSE06 single point (8 atoms, 50 k-points): 8 s on 16 vCPUs (AMD EPYC).", "HSE06 single point, 2 runs (cell with vacuum): 8.4 min (32 atoms, 8 k-points) and 14 min (48 atoms, 4 k-points) on 16 vCPUs (AMD EPYC).", "Together these used 15 vCPU-hours.", "These runs were for 4 cuts of its faces together."]}}